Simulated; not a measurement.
{"formula": "CaCd4", "space_group": "Immm", "property": "Bader charges", "method": {"name": "r²SCAN, with Bader's analysis of the density", "program": "our DFT code", "known_error": "In our tests on over 100 crystals, our DFT code's and VASP's mean charges of an element differed by 0.01 e in the median, and by about 0.3 e at most, in perchlorates, where our DFT code's match a calculation with all the electrons."}, "notes": ["Sites are numbered by element in the order of the structure's list, and are given only where an element's atoms differ by 0.05 e or more.", "A Bader charge is not an oxidation state: in a salt it's usually smaller, and in an alloy it also counts how the atoms share the space.", "Our own script averages the atoms' charges, and gives any maximum of the density on a bond between two like atoms of a non-metal or metalloid to those atoms.", "Electrons between the atoms, as in an electride, count as an atom's unless the density has a maximum there."], "caution": "The crystal's structure or ground state is in some doubt; see the notes after the results.", "values": {"mean_charges_e": {"Ca": 1.36, "Cd": -0.34}, "charges_of_unlike_sites_e": {"Cd1": -0.5, "Cd2": -0.18}, "mean_basin_volumes_Å3": {"Ca": 15.6, "Cd": 26.2}}, "structure": {"cell": {"a": 3.687, "b": 4.811, "c": 13.595}, "sites": [["Ca", "2a", 0, 0, 0], ["Cd", "4i", 0, 0, 0.3961], ["Cd", "4j", 0.5, 0, 0.2208]], "relaxed_in": "r²SCAN", "starting_structure": "a calculated one from the Alexandria database"}, "ground_state": {"method": "r²SCAN", "program": "our DFT code", "energy_above_hull_meV_per_atom": 20, "magnetic_order": "none"}, "notes_on_the_results": {"notes": ["The remaining notes are on the crystal's structure and ground state.", "Another structure of this formula, one built by analogy with a form of EuIn₄, in space group C2/m, lies 18 meV per atom below the crystal."]}, "run_times": {"this_property": ["Our DFT code, r²SCAN single point with Bader charges (5 atoms, 800 k-points): 27 s on 4 vCPUs (Intel Xeon)."]}}